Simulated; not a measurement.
{"formula": "Ca4GeSe5", "space_group": "I4", "property": "Pockels effect", "method": {"name": "r²SCAN perturbation theory for χ⁽²⁾, the Raman tensors and the Born charges, and r²SCAN+rVV10 finite displacements for the vibrations at Γ, in a clamped cell at 0 K and at low optical frequency", "program": "The DFT code, with our own scripts for combining those by Veithen, Gonze and Ghosez's formula", "known_error": "In our tests on ten bulk crystals with gaps over 1.5 eV in r²SCAN, a main entry was typically 16% from the measured one and 0.6 to 1.3 times it, but three or four times off against films of AlN and GaN, and other entries were rougher."}, "notes": ["r is in Voigt's notation, with x, y and z along a, b and c. Symmetry gives the entries that aren't listed, and all change sign in the inverted crystal.", "Each largest value is over all polarisations of the light and directions of the field. The field's sense, which isn't given, is the one that makes r positive, and its parts' signs follow that.", "A field E changes the refractive index n by −n³rE/2.", "The remaining notes are on the crystal's structure and ground state.", "The gap in r²SCAN+rVV10 is typically 20 to 30% too narrow, by our tests."], "values": {"largest_r_pm_per_V": 12.0, "largest_n3r_pm_per_V": 197, "largest_n3r_over_the_permittivity_along_the_field_pm_per_V": 15.5, "of_the_largest_r": {"light_polarised": "along c", "field": "along c", "electrons_part_pm_per_V": 3.99, "ions_part_pm_per_V": 8.02, "clamped_permittivity_along_the_field": 12.7, "vibrations_that_give_most": [{"frequency_cm-1": 169, "part_pm_per_V": 6.6, "kinetic_energy": "48% on Ge and 47% on Se"}, {"frequency_cm-1": 120, "part_pm_per_V": 1.51, "kinetic_energy": "85% on Se and 10% on Ca"}]}, "r_pm_per_V": {"r33": -12.0, "r51": -4.72, "r13": -1.32, "r41": 0.59}, "electrons_parts_pm_per_V": {"r33": -3.99, "r51": -0.69, "r13": -0.7, "r41": 0.0}, "ions_parts_pm_per_V": {"r33": -8.02, "r51": -4.03, "r13": -0.62, "r41": 0.59}, "refractive_indices_for_light_polarised": {"across c": 2.537, "along c": 2.54}}, "structure": {"cell": {"a": 9.286, "c": 5.893}, "sites": [["Ca", "8c", 0.1008, 0.3004, 0], ["Ge", "2a", 0, 0, 0.4677], ["Se", "2a", 0, 0, 0.035], ["Se", "8c", 0.0987, 0.2963, 0.4988]], "relaxed_in": "r²SCAN+rVV10", "starting_structure": "a calculated one from the Alexandria database"}, "ground_state": {"method": "r²SCAN+rVV10", "program": "dft", "energy_above_hull_meV_per_atom": 36, "magnetic_order": "none"}, "notes_on_the_results": {"notes": ["The electrons' response keeps r²SCAN's own gap, which is about 2.4 eV on its k-mesh, though a mesh can miss the band edges. The cell is clamped, as above its acoustic resonances, so the part that a piezoelectric strain adds is left out.", "The product n³r is largest for about the same light and field as r.", "The ratio of n³r to the clamped permittivity along the field is largest for about the same light and field as r."]}, "run_times": {"this_property": ["r²SCAN DFPT Raman tensors and χ⁽²⁾ with their ground state (10 atoms, 4×4×4 k-mesh, 9×9×9 k-mesh for the density and further k-points of its own for the field's response): 9.1 min on 16 vCPUs (Intel Xeon).", "r²SCAN+rVV10 finite-difference Γ-point phonons with their ground state (10 atoms, 81 k-points): 48 s on 16 vCPUs (AMD EPYC).", "r²SCAN DFPT permittivity and Born charges with their ground state (10 atoms, 81 k-points, 192-point k-mesh for the density and further k-points of its own for the field's response): 46 s on 16 vCPUs (AMD EPYC).", "Together these used 2.8 vCPU-hours."]}}